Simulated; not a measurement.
{"formula": "Rb3Tl2I5", "space_group": "C2/m", "property": "point defect", "of": {"defect": "interstitial I"}, "method": {"name": "r²SCAN+rVV10 supercell at one k-point, searched from several starting structures in PBEsol, corrected for its size, and set against HSE06's band edges", "program": "VASP 6.6.1, with our DFT code for the band edges and the permittivity, and pydefect 0.10.1 for the correction", "known_error": "This sort of defect wasn't checked systematically, but donors' levels deeper than 0.1 eV were 0.4 eV from measured ones on average, and anion vacancies' 0.6 eV, and localised holes were up to 0.8 eV too deep; formation energies were 0.5 eV off for Schottky and Frenkel pairs, nearly all in halides, and a like calculation of neutral oxygen vacancies was 0.8 eV off."}, "notes": ["Charges from +3 to −1 were calculated, in a supercell of 50 atoms whose images lie 12.4 Å apart. There, at one mean-value k-point, away from Γ, VASP relaxed 16 defect structures with PBEsol, and then, with r²SCAN+rVV10, the best at each charge that the defect held. A relaxation stops, often at its first step in the second functional, once it is predicted to gain under 4 meV more in the first or 8 meV in the second, and that gain is counted. One that runs out of steps may have up to 50 meV left. The size correction (after Kumagai and Oba) uses a static permittivity of 6.9 to 8.9 by axis.", "Only its likeliest places were calculated, so a lower one may have been missed. Only the nearest neighbours are listed, so longer bonds may be left out. In such a compound of Tl, HSE06's gap may be too wide as well as too narrow, and the levels' depths err with it. The edges' error also passes into the formation energies of charged states, and of those with a shallow or localised carrier.", "The remaining notes are on the crystal's structure and ground state.", "Without spin–orbit coupling, the gap in r²SCAN+rVV10 of a halide of Tl or Pb is typically about 10% too narrow.", "With spin–orbit coupling a gap in r²SCAN+rVV10 is usually too narrow, so it needn't be nearer the real one than the gap without."], "caution": "Some of these results are doubtful; see the notes after them.", "structure": {"cell": {"a": 16.777, "b": 5.072, "c": 12.377, "beta": 119.38}, "sites": [["Rb", "2a", 0, 0, 0], ["Rb", "4i", 0.2038, 0, 0.7958], ["Tl", "4i", 0.4021, 0, 0.5961], ["I", "2c", 0, 0, 0.5], ["I", "4i", 0.1962, 0, 0.3111], ["I", "4i", 0.402, 0, 0.1075]], "relaxed_in": "r²SCAN+rVV10", "starting_structure": "a calculated one from the Alexandria database"}, "values": {"host_band_gap_eV": 3.81, "stable_charges": [1, 0, -1], "transition_levels": [{"charges": "+1/0", "above_valence_band_eV": null, "below_conduction_band_eV": null}, {"charges": "0/-1", "above_valence_band_eV": 1.9, "below_conduction_band_eV": 1.91, "kind": "hole localised at the defect"}], "formation_energy_with_fermi_level_at_valence_band_top_eV": {"+1": 1.15, "0": 1.88, "-1": 3.78}, "formation_energy_with_fermi_level_in_mid_gap_eV": 1.88, "growth_for_these_energies": {"favours_the_defect": "most", "chemical_potentials_from_elements_at_0_K_eV": {"I": -1.06}, "in_equilibrium_with": ["the phases into which the crystal would decompose, in its place", "I₂ gas at 1000 K and 1 bar"]}, "opposite_growth": {"chemical_potentials_from_elements_at_0_K_eV": {"I": -1.45}, "in_equilibrium_with": ["the phases into which the crystal would decompose, in its place", "elemental Tl", "solid TlI from the Materials Project"], "adds_to_formation_energy_eV": 0.39}, "unpaired_electrons": {"+1": 0, "0": 1, "-1": 0}, "capture_of_a_carrier": {"charge_before": 0, "captures": "electron", "zero_phonon_line_eV": 1.9, "relaxation_energy_eV": 0.88, "mean_phonon_energy_meV": 12, "huang_rhys_factor": null, "classical_barrier_to_nonradiative_capture_eV": 0.3, "emission_peak_if_radiative_eV": 1.03, "emission_width_at_300_K_eV": 0.51}}, "ground_state": {"method": "r²SCAN+rVV10", "program": "our DFT code", "energy_above_hull_meV_per_atom": 13, "magnetic_order": "none"}, "notes_on_the_results": {"notes": ["Aligned by the mean electrostatic potential, HSE06's valence-band top lies 0.22 eV below r²SCAN+rVV10's, and its conduction-band bottom 0.19 eV above r²SCAN+rVV10's, whose gap is 3.40 eV with the supercell's settings. These values leave out spin–orbit coupling, which narrows the ground state's gap by 0.44 eV. Unless it is said below, a deep level stays put while those edges move, so its depth changes by that edge's shift.", "The level (+1/0) isn't settled, since if the localised hole comes out too deep, it comes out too near the valence band. The crossing (+1/−1) doesn't depend on that, and lies 1.31 eV above the valence-band top. At the level (0/−1) the hole is localised on a pair of I that were 3.74 Å apart. Its energy is taken from the orbital that it empties, in the distorted cell with that orbital filled, since r²SCAN would spread it out, and moves with the valence-band top from r²SCAN to HSE06.", "At a charge of −1, it has 1 Tl at 3.16 Å, 3 Rb at 3.27 to 3.37 Å and 3 I at 3.73 to 3.77 Å. At a charge of +1, it has 2 I at 2.84 to 3.32 Å and 2 Tl at 3.39 Å, and one I atom has moved 1.4 Å away from it. At a charge of 0 the defect has the localised hole. It is shared by two I, which close from 3.74 to 3.20 Å and hold 46% and 33% of its orbital.", "These energies put the crystal 13 meV per atom above its competing phases of other formulas, which is within the functional's error, so it is taken as level with them, which narrows the chemical potentials' range or fixes them. From its element at 0 K, whatever else that would form, it costs 1.06 eV less.", "At a charge of 0 the defect can capture an electron from the conduction-band bottom, which frees 1.90 eV. The atoms then move, by 24.7 amu^½ Å in mass-weighted distance, and give 0.88 eV to phonons, so the emission peaks at 1.03 eV. Of that relaxation, 0.22 eV is the correction for the cell's size, mostly for the ions' polarisation beyond it. The motion and its forces are only those within the cell. By the forces that set off that motion, the phonons' mean energy is 12 meV, and so the Huang–Rhys factor is 72. That makes the band 0.24 eV wide at half its height in the cold, and 0.51 eV at 300 K. The two states' parabolas cross 0.30 eV up, which is the classical barrier to capture without light. Any error in HSE06's gap passes into these energies. Stiff modes rule the phonons' mean energy, and far softer ones the atoms' motion, so that Huang–Rhys factor can't be trusted. The electron is taken from its band's edge, though by this method it first traps itself in this crystal, by 0.31 eV, which would lower the zero-phonon line by as much. In our tests in GaN, this method's emission peaks were 0.15 to 0.9 eV too low.", "By this method a hole also traps itself in the perfect crystal, by 0.43 eV, so no more than the rest of its depth binds it to the defect.", "These numbers aren't settled, and are only for information. Counted from the valence-band top, the runs put the level (+1/0) at 0.73 eV.", "I₂ is taken as no richer than at 1000 K and 1 bar, and all else is at 0 K. With the Fermi level less than 0.02 eV below the conduction-band bottom its energy is below zero, so it would form until it had pushed the Fermi level back."]}, "run_times": {"this_property": ["Our DFT code, r²SCAN single point, 2 runs (10 atoms): 10 s (20 k-points) and 22 s (108 k-points) on 4 vCPUs (Intel Xeon).", "Our DFT code, r²SCAN single point with band energies (10 atoms, 20 k-points, bands at 62 k-points): 12 s on 16 vCPUs (Intel Xeon).", "Our DFT code, r²SCAN single point with band energies, 2 runs (10 atoms): 16 s (54 k-points, bands at 4 k-points) and 44 s (20 k-points, bands at 44 k-points) on 4 vCPUs (Intel Xeon).", "Our DFT code, HSE06 single point with band energies (10 atoms, 16 k-points, bands at 4 k-points): 77 s on 16 vCPUs (AMD EPYC).", "Our DFT code, r²SCAN DFPT Γ-point phonons, permittivity and Born charges with their ground state (10 atoms, 20 k-points, further k-points of its own for the field's response): 71 s on 16 vCPUs (Intel Xeon).", "pydefect, finite-size charge corrections, 27 runs: 2 to 5 s each on 4 vCPUs, summing to 76 s.", "Its runs, timed or not, include those on the perfect crystal, and any on an element, but not those behind its hull of competing phases."]}}